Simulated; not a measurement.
{"formula": "CaHg2CdF8", "space_group": "I-4m2", "property": "orbital make-up of the electronic states", "method": {"name": "r²SCAN, with Löwdin's projections of the states", "program": "our DFT code", "known_error": "In our tests on 61 crystals, our DFT code and VASP agreed within 0.05 eV on a centre and 1 point on a share nine times in ten, but another choice of orbitals often changes a share by 10 to 60% of itself, and typically moves a centre by 0.1 eV, or by 0.3 for an early metal's d and 0.7 for a metal's p."}, "notes": ["Our DFT code projects the states on free atoms' orbitals, made orthogonal by Löwdin's method, and our own script averages over energy, so counts and shares are approximate.", "A shell's centre is the mean energy of the middle 80% of its filled states, over all its element's atoms, and its marks are the means around their 10% and 90% points. Its count includes its share of the bonds, so a formally empty shell has one too.", "What a shell has below the lowest energy that is counted, as in the 2s bands of N, O and F, is left out, so its count can be short.", "In our tests against measurement (in arXiv:1505.05245 and arXiv:2007.11150), r²SCAN put the d states of Zn and Cd 1.6 to 3.2 eV too high.", "Energies are from the valence-band top, and states are counted down to −12 eV, or −17 for Hg 5d and Cd 4d. A shell may have gaps between its marks, so its centre is a mean and needn't be a level. Weight in a distant band can pull a mark far out, and the centre too.", "The shares of the highest filled and the lowest empty state are means over any states that are degenerate with them. Those within 0.3 eV can differ, since a flatter band nearby can outweigh that state.", "The empty d shell of Ca is projected on for the shares, and not for the counts.", "The d shell of Ca is wide enough to take in part of the neighbours' states, so its weight in the filled states can be too high.", "These states are calculated without spin–orbit coupling, which would split Hg 5d.", "The remaining notes are on the crystal's structure and ground state.", "The gap of a halide in r²SCAN is typically 25 to 35% too narrow, by our tests.", "With spin–orbit coupling a gap in r²SCAN is usually too narrow, so it needn't be nearer the real one than the gap without."], "caution": "Some of these results are doubtful; see the notes after them.", "structure": {"cell": {"a": 5.488, "c": 10.953}, "sites": [["Ca", "2a", 0, 0, 0], ["Hg", "2b", 0, 0, 0.5], ["Hg", "2c", 0, 0.5, 0.25], ["Cd", "2d", 0, 0.5, 0.75], ["F", "16j", 0.2424, 0.2507, 0.8747]], "relaxed_in": "r²SCAN", "starting_structure": "a calculated one from the Alexandria database"}, "values": {"filled_shells": {"Hg 5d": {"electrons_per_atom": 9.9, "centre_eV": -3.27, "lower_mark_eV": -4.5, "upper_mark_eV": -0.6}, "Cd 4d": {"electrons_per_atom": 10.0, "centre_eV": -5.05, "lower_mark_eV": -5.4, "upper_mark_eV": -2.8}, "F 2p": {"electrons_per_atom": 5.7, "centre_eV": -2.04, "lower_mark_eV": -4.3, "upper_mark_eV": -0.4}}, "shares_within_0.3_eV_of_the_valence_band_top_percent": {"F 2p": 71, "Hg 5d": 27, "Cd 4d": 1, "the rest": 1}, "shares_within_0.3_eV_of_the_conduction_band_bottom_percent": {"F 2p": 10, "the rest": 89}, "shares_of_the_highest_filled_state_percent": {"F 2p": 71, "Hg 5d": 28}, "shares_of_the_lowest_empty_state_percent": {"F 2p": 7, "the rest": 92}}, "ground_state": {"method": "r²SCAN", "program": "our DFT code", "energy_above_hull_meV_per_atom": 2, "magnetic_order": "none"}, "notes_on_the_results": {"notes": ["The rest of the states lies in shells that aren't named, such as most elements' outer s, or in no orbital, as between the atoms. At the conduction-band bottom it is so large that the named shells are a poor description. Most metals' empty p shells aren't projected on, so their neighbours' counts and shares take in part of that weight."]}, "run_times": {"this_property": ["Our DFT code, r²SCAN single point with density of states, 2 runs (12 atoms, 5×5×5 k-mesh, 12×12×12 k-mesh for the density of states): 21 to 30 s each on 16 vCPUs (Intel Xeon).", "Of these, the runs added for the analysis of the shells (methods run: r²SCAN) used 8.0 vCPU-minutes.", "Of these, the runs added for the analysis of the band edges (methods run: r²SCAN) used 5.6 vCPU-minutes.", "A calculation may also rest on runs that weren't added for it."]}}